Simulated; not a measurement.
{"material": "monolayer WSSe (Se side down) on NbN(100)", "family": "contacts to monolayer semiconductors", "design": {"channel": "Se-down-WSSe", "contact": "NbN", "face": null}, "system": "monolayer WSSe (Se side down) on NbN(100)", "channel": "WSSe (Se side down)", "contact": "NbN", "contact_structure": "rock salt", "contact_face": "(100)", "method": "One unstrained sheet on a slab of the contact, relaxed in r²SCAN+rVV10 by our DFT code, with 0.1 eV of Gaussian smearing, from a structure that the learned potential PET-MAD had chosen and relaxed. The free sheet's HSE06 band edges, with spin–orbit shifts from r²SCAN in VASP, are placed by the electrostatic potential at the sheet's innermost atoms. The values are the cells' weighted mean.", "check_against_measurements": {"summary": "Against published spectra of 18 monolayers on clean conductors (such as those of Bruix et al.), hole barriers were 0.20 eV off (root mean square, and 0.64 at worst), and the change from one channel to another 0.13 eV off, while three monolayer transistors' electron barriers (Xing et al. and Liu et al.) were 0.16 to 0.63 eV under the calculated ones. The change from one contact to another is much less sure: in those spectra it was 0.23 eV off, no better than predicting no change (0.20), and in devices, mostly of thicker flakes that were calculated as one sheet, it was 0.34 eV off against 0.42, a gain that rests on one laboratory's series, with only 5 of 14 large calculated changes measured at half their size or more. One more measured contact gave no result, as its relaxation didn't settle. A later comparison, with one spectrum each of MoSSe, WSSe, PtTe₂, phosphorene, arsenene and PbI₂ (such as that of Sakano et al.), was worse: their hole barriers were 0.38 eV off (0.73 for phosphorene), and a change of channel 0.41 eV, against 0.73 for predicting none. Beyond those, only the dichalcogenides of Mo and W, PtSe₂, InSe and GaSe were compared. The other properties, the metallic compounds and most of the other contacts weren't.", "properties": {"electron barrier": {"bar": "missed, with an error of 0.23 eV in a change of contact in spectra, against 0.20 for predicting no change, though it met the bar in devices and, over all the spectra, for a change of channel", "least_change_taken_as_resolved": "0.45 eV"}, "hole barrier": {"bar": "missed, with an error of 0.23 eV in a change of contact in spectra, against 0.20 for predicting no change, though it met the bar in devices and, over all the spectra, for a change of channel", "least_change_taken_as_resolved": "0.45 eV"}}, "failed": {"a barrier's change between two contacts, against spectra": "an error in a change of 0.23 eV, against a bar of 0.40 and 0.20 for predicting no change, though it beat that against devices"}}, "limits": "This is an ideal, clean and static contact to an undoped sheet, unlike a metal that is evaporated straight onto one. The free sheet's edges are moved rigidly, which leaves out the contact's screening of the gap and the mixing of their states. Barriers read from transistors can be far lower. Only pure Fe, Co and Ni have spin, and no charge density wave is looked for, though a contact's free top layer can relax into one. The sheet can shift one thin slab's work function by up to about 0.3 eV.", "notes": ["its edges are moved with the potential at its middle, so once carriers enter a band that lies on one side, the barriers can be off by about 0.3 eV"], "caution": "Some of these results are doubtful; see the notes after them.", "definitions": "The electron barrier is the sheet's conduction edge less the Fermi level, and the hole barrier the Fermi level less its valence edge. The spacing is between the two facing planes of atoms. The work of separation parts the two without letting either relax.", "free_sheet": {"structure": "Janus 2H", "lattice_A": [3.233, 3.233], "ionisation_energy_eV": 5.216, "electron_affinity_eV": 3.286}, "values": {"electron_barrier_eV": 0.343, "hole_barrier_eV": 1.587, "work_function_of_slab_underside_eV": 3.172, "vacuum_level_change_on_adding_sheet_eV": 1.189, "rigid_work_of_separation_J_per_m2": 0.748, "spacing_between_outer_planes_A": 2.963}, "cells": [{"contact_thickness": "4 planes", "contact_strains": [0.0384, -0.0189], "area_A2": 108.62, "weight": 0.5, "values": {"electron_barrier_eV": 0.304, "hole_barrier_eV": 1.626, "work_function_of_slab_underside_eV": 3.166, "vacuum_level_change_on_adding_sheet_eV": 1.155, "rigid_work_of_separation_J_per_m2": 0.719, "spacing_between_outer_planes_A": 2.962}, "largest_force_eV_per_A": 0.039, "structure_from_learned_potential": {"cell_A": [[-9.699, 0.0, 0.0], [3.233, -11.199, 0.0], [0.0, 0.0, 27.24]], "symbols": ["W", "S", "Se", "W", "S", "Se", "W", "S", "Se", "W", "S", "Se", "W", "S", "Se", "W", "S", "Se", "W", "S", "Se", "W", "S", "Se", "W", "S", "Se", "W", "S", "Se", "W", "S", "Se", "W", "S", "Se", "Nb", "Nb", "Nb", "Nb", "Nb", "Nb", "Nb", "Nb", "Nb", "Nb", "Nb", "N", "N", "N", "N", "N", "N", "N", "N", "N", "N", "N", "Nb", "Nb", "Nb", "Nb", "Nb", "Nb", "Nb", "Nb", "Nb", "Nb", "Nb", "N", "N", "N", "N", "N", "N", "N", "N", "N", "N", "N", "Nb", "Nb", "Nb", "Nb", "Nb", "Nb", "Nb", "Nb", "Nb", "Nb", "Nb", "N", "N", "N", "N", "N", "N", "N", "N", "N", "N", "N", "Nb", "Nb", "Nb", "Nb", "Nb", "Nb", "Nb", "Nb", "Nb", "Nb", "Nb", "N", "N", "N", "N", "N", "N", "N", "N", "N", "N", "N"], "positions_A": [[-7.247, -18.491, 18.664], [-7.261, -16.634, 20.217], [-7.265, -16.617, 16.992], [-8.874, -15.684, 18.678], [-8.852, -13.823, 20.234], [-8.855, -13.815, 16.998], [-10.458, -12.876, 18.704], [-10.45, -10.997, 20.22], [-10.443, -11.019, 16.998], [-4.004, -18.475, 18.646], [-4.012, -16.632, 20.216], [-4.025, -16.573, 16.989], [-5.64, -15.69, 18.697], [-5.632, -13.823, 20.238], [-5.624, -13.832, 17.019], [-7.239, -12.883, 18.691], [-7.219, -11.0, 20.206], [-7.216, -11.036, 16.965], [-8.831, -10.073, 18.666], [-8.845, -8.209, 20.196], [-8.855, -8.199, 16.965], [-0.782, -18.487, 18.636], [-0.784, -16.638, 20.205], [-0.798, -16.595, 16.962], [-2.397, -15.678, 18.688], [-2.383, -13.818, 20.24], [-2.382, -13.798, 17.024], [-4.005, -12.889, 18.709], [-4.006, -11.004, 20.216], [-3.978, -11.06, 16.986], [-5.609, -10.085, 18.645], [-5.621, -8.218, 20.175], [-5.624, -8.218, 16.919], [-2.379, -10.09, 18.674], [-2.403, -8.217, 20.194], [-2.39, -8.24, 16.964], [1.164, -7.232, 13.643], [0.231, -10.255, 13.645], [-0.108, 0.045, 13.647], [-0.889, -2.942, 13.646], [-1.692, -6.08, 13.649], [-2.633, -9.09, 13.646], [-3.784, -2.22, 13.645], [-4.592, -5.208, 13.65], [-5.587, -8.18, 13.68], [-6.876, -0.796, 13.654], [-7.52, -4.321, 13.649], [-3.628, -7.163, 13.894], [-4.604, -10.124, 13.892], [-1.672, -11.222, 13.849], [-5.691, -3.206, 13.815], [-6.562, -6.217, 13.887], [2.161, -9.183, 13.893], [-8.684, -1.948, 13.825], [0.212, -5.112, 13.853], [-0.731, -8.171, 13.882], [-1.97, -1.029, 13.9], [-2.72, -4.127, 13.9], [-6.613, -6.109, 11.708], [2.204, -9.163, 11.708], [-4.556, -10.181, 11.708], [-8.67, -2.036, 11.708], [0.147, -5.091, 11.708], [-0.735, -8.145, 11.708], [-1.91, -1.018, 11.708], [-2.792, -4.072, 11.708], [-3.674, -7.127, 11.708], [-4.85, 0.0, 11.708], [-5.731, -3.054, 11.708], [-1.764, -6.109, 11.491], [-2.645, -9.163, 11.491], [0.294, -10.181, 11.491], [-3.821, -2.036, 11.491], [-4.702, -5.091, 11.491], [-5.584, -8.145, 11.491], [-6.76, -1.018, 11.491], [-7.642, -4.072, 11.491], [1.176, -7.127, 11.491], [0.0, 0.0, 11.491], [-0.882, -3.054, 11.491], [-4.702, -5.091, 9.192], [-5.584, -8.145, 9.192], [-2.645, -9.163, 9.192], [-6.76, -1.018, 9.192], [-7.642, -4.072, 9.192], [1.176, -7.127, 9.192], [0.0, 0.0, 9.192], [-0.882, -3.054, 9.192], [-1.764, -6.109, 9.192], [0.294, -10.181, 9.192], [-3.821, -2.036, 9.192], [0.147, -5.091, 9.404], [-0.735, -8.145, 9.404], [2.204, -9.163, 9.404], [-1.91, -1.018, 9.404], [-2.792, -4.072, 9.404], [-3.674, -7.127, 9.404], [-1.616, -11.199, 9.404], [-5.731, -3.054, 9.404], [-6.613, -6.109, 9.404], [-4.556, -10.181, 9.404], [-8.67, -2.036, 9.404], [-2.792, -4.072, 7.275], [-3.674, -7.127, 7.275], [-0.735, -8.145, 7.275], [-1.616, -11.199, 7.275], [-5.731, -3.054, 7.275], [-6.613, -6.109, 7.275], [-4.556, -10.181, 7.275], [-8.67, -2.036, 7.275], [0.147, -5.091, 7.275], [2.204, -9.163, 7.275], [-1.91, -1.018, 7.275], [-7.642, -4.072, 7.0], [1.176, -7.127, 7.0], [-5.584, -8.145, 7.0], [0.0, 0.0, 7.0], [-0.882, -3.054, 7.0], [-1.764, -6.109, 7.0], [0.294, -10.181, 7.0], [-3.821, -2.036, 7.0], [-4.702, -5.091, 7.0], [-2.645, -9.163, 7.0], [-6.76, -1.018, 7.0]]}, "structure_after_dft": {"cell_A": [[-9.699, 0.0, 0.0], [3.233, -11.199, 0.0], [0.0, 0.0, 27.24]], "symbols": ["W", "S", "Se", "W", "S", "Se", "W", "S", "Se", "W", "S", "Se", "W", "S", "Se", "W", "S", "Se", "W", "S", "Se", "W", "S", "Se", "W", "S", "Se", "W", "S", "Se", "W", "S", "Se", "W", "S", "Se", "Nb", "Nb", "Nb", "Nb", "Nb", "Nb", "Nb", "Nb", "Nb", "Nb", "Nb", "N", "N", "N", "N", "N", "N", "N", "N", "N", "N", "N", "Nb", "Nb", "Nb", "Nb", "Nb", "Nb", "Nb", "Nb", "Nb", "Nb", "Nb", "N", "N", "N", "N", "N", "N", "N", "N", "N", "N", "N", "Nb", "Nb", "Nb", "Nb", "Nb", "Nb", "Nb", "Nb", "Nb", "Nb", "Nb", "N", "N", "N", "N", "N", "N", "N", "N", "N", "N", "N", "Nb", "Nb", "Nb", "Nb", "Nb", "Nb", "Nb", "Nb", "Nb", "Nb", "Nb", "N", "N", "N", "N", "N", "N", "N", "N", "N", "N", "N"], "positions_A": [[-7.252, -18.464, 18.501], [-7.275, -16.608, 20.043], [-7.283, -16.599, 16.806], [-8.882, -15.66, 18.508], [-8.855, -13.801, 20.06], [-8.861, -13.786, 16.82], [-10.46, -12.841, 18.549], [-10.443, -10.963, 20.054], [-10.436, -10.981, 16.817], [-4.012, -18.434, 18.49], [-4.024, -16.591, 20.051], [-4.038, -16.523, 16.815], [-5.652, -15.657, 18.533], [-5.642, -13.8, 20.08], [-5.631, -13.804, 16.843], [-7.239, -12.857, 18.533], [-7.22, -10.974, 20.035], [-7.204, -11.013, 16.793], [-8.829, -10.044, 18.504], [-8.849, -8.175, 20.026], [-8.853, -8.156, 16.794], [-0.786, -18.459, 18.478], [-0.79, -16.608, 20.032], [-0.824, -16.566, 16.795], [-2.406, -15.64, 18.535], [-2.38, -13.786, 20.085], [-2.385, -13.764, 16.854], [-4.007, -12.867, 18.561], [-4.005, -10.979, 20.053], [-3.975, -11.052, 16.819], [-5.607, -10.065, 18.488], [-5.628, -8.188, 20.004], [-5.633, -8.192, 16.773], [-2.376, -10.068, 18.518], [-2.407, -8.191, 20.025], [-2.402, -8.231, 16.796], [1.194, -7.285, 13.727], [0.083, -10.173, 13.728], [-0.187, 0.104, 13.747], [-0.905, -2.855, 13.718], [-1.559, -6.086, 13.737], [-2.66, -9.013, 13.732], [-3.74, -2.299, 13.719], [-4.523, -5.229, 13.746], [-5.594, -8.153, 13.758], [-6.964, -0.676, 13.736], [-7.43, -4.408, 13.735], [-3.593, -7.133, 13.993], [-4.661, -10.031, 13.989], [-1.74, -11.231, 13.91], [-5.665, -3.22, 13.866], [-6.514, -6.265, 13.993], [2.115, -9.178, 14.001], [-8.704, -1.886, 13.875], [0.272, -5.036, 13.921], [-0.741, -8.13, 14.027], [-2.054, -0.943, 13.997], [-2.644, -4.182, 14.004], [-6.613, -6.109, 11.769], [2.204, -9.163, 11.769], [-4.556, -10.181, 11.769], [-8.67, -2.036, 11.769], [0.147, -5.091, 11.769], [-0.735, -8.145, 11.769], [-1.91, -1.018, 11.769], [-2.792, -4.072, 11.769], [-3.674, -7.127, 11.769], [-4.85, 0.0, 11.769], [-5.731, -3.054, 11.769], [-1.764, -6.109, 11.591], [-2.645, -9.163, 11.591], [0.294, -10.181, 11.591], [-3.821, -2.036, 11.591], [-4.702, -5.091, 11.591], [-5.584, -8.145, 11.591], [-6.76, -1.018, 11.591], [-7.642, -4.072, 11.591], [1.176, -7.127, 11.591], [0.0, 0.0, 11.591], [-0.882, -3.054, 11.591], [-4.702, -5.091, 9.308], [-5.584, -8.145, 9.308], [-2.645, -9.163, 9.308], [-6.76, -1.018, 9.308], [-7.642, -4.072, 9.308], [1.176, -7.127, 9.308], [0.0, 0.0, 9.308], [-0.882, -3.054, 9.308], [-1.764, -6.109, 9.308], [0.294, -10.181, 9.308], [-3.821, -2.036, 9.308], [0.147, -5.091, 9.494], [-0.735, -8.145, 9.494], [2.204, -9.163, 9.494], [-1.91, -1.018, 9.494], [-2.792, -4.072, 9.494], [-3.674, -7.127, 9.494], [-1.616, -11.199, 9.494], [-5.731, -3.054, 9.494], [-6.613, -6.109, 9.494], [-4.556, -10.181, 9.494], [-8.67, -2.036, 9.494], [-2.792, -4.072, 7.377], [-3.674, -7.127, 7.377], [-0.735, -8.145, 7.377], [-1.616, -11.199, 7.377], [-5.731, -3.054, 7.377], [-6.613, -6.109, 7.377], [-4.556, -10.181, 7.377], [-8.67, -2.036, 7.377], [0.147, -5.091, 7.377], [2.204, -9.163, 7.377], [-1.91, -1.018, 7.377], [-7.642, -4.072, 7.04], [1.176, -7.127, 7.04], [-5.584, -8.145, 7.04], [0.0, 0.0, 7.04], [-0.882, -3.054, 7.04], [-1.764, -6.109, 7.04], [0.294, -10.181, 7.04], [-3.821, -2.036, 7.04], [-4.702, -5.091, 7.04], [-2.645, -9.163, 7.04], [-6.76, -1.018, 7.04]]}}, {"contact_thickness": "5 planes", "contact_strains": [0.0384, -0.0189], "area_A2": 108.62, "weight": 0.5, "values": {"electron_barrier_eV": 0.382, "hole_barrier_eV": 1.548, "work_function_of_slab_underside_eV": 3.178, "vacuum_level_change_on_adding_sheet_eV": 1.224, "rigid_work_of_separation_J_per_m2": 0.776, "spacing_between_outer_planes_A": 2.964}, "largest_force_eV_per_A": 0.025, "structure_from_learned_potential": {"cell_A": [[-9.699, 0.0, 0.0], [3.233, -11.199, 0.0], [0.0, 0.0, 29.27]], "symbols": ["W", "S", "Se", "W", "S", "Se", "W", "S", "Se", "W", "S", "Se", "W", "S", "Se", "W", "S", "Se", "W", "S", "Se", "W", "S", "Se", "W", "S", "Se", "W", "S", "Se", "W", "S", "Se", "W", "S", "Se", "Nb", "Nb", "Nb", "Nb", "Nb", "Nb", "Nb", "Nb", "Nb", "Nb", "Nb", "N", "N", "N", "N", "N", "N", "N", "N", "N", "N", "N", "Nb", "Nb", "Nb", "Nb", "Nb", "Nb", "Nb", "Nb", "Nb", "Nb", "Nb", "N", "N", "N", "N", "N", "N", "N", "N", "N", "N", "N", "Nb", "Nb", "Nb", "Nb", "Nb", "Nb", "Nb", "Nb", "Nb", "Nb", "Nb", "N", "N", "N", "N", "N", "N", "N", "N", "N", "N", "N", "Nb", "Nb", "Nb", "Nb", "Nb", "Nb", "Nb", "Nb", "Nb", "Nb", "Nb", "N", "N", "N", "N", "N", "N", "N", "N", "N", "N", "N", "Nb", "Nb", "Nb", "Nb", "Nb", "Nb", "Nb", "Nb", "Nb", "Nb", "Nb", "N", "N", "N", "N", "N", "N", "N", "N", "N", "N", "N"], "positions_A": [[-8.049, -19.023, 20.664], [-8.072, -17.152, 22.194], [-8.073, -17.158, 18.941], [-9.683, -16.197, 20.66], [-9.682, -14.363, 22.242], [-9.705, -14.288, 19.0], [-11.311, -13.419, 20.73], [-11.297, -11.549, 22.27], [-11.285, -11.565, 19.054], [-4.81, -19.018, 20.686], [-4.845, -17.15, 22.22], [-4.842, -17.156, 18.992], [-6.464, -16.219, 20.665], [-6.466, -14.37, 22.236], [-6.481, -14.333, 18.988], [-8.072, -13.404, 20.71], [-8.04, -11.542, 22.263], [-8.041, -11.523, 19.043], [-9.665, -10.616, 20.739], [-9.67, -8.728, 22.239], [-9.646, -8.792, 19.01], [-1.569, -18.998, 20.667], [-1.584, -17.141, 22.209], [-1.604, -17.105, 18.968], [-3.224, -16.218, 20.69], [-3.237, -14.366, 22.252], [-3.248, -14.341, 19.027], [-4.853, -13.419, 20.712], [-4.825, -11.548, 22.26], [-4.815, -11.564, 19.026], [-6.419, -10.598, 20.715], [-6.413, -8.72, 22.23], [-6.405, -8.738, 18.985], [-3.208, -10.617, 20.718], [-3.198, -8.727, 22.221], [-3.182, -8.784, 18.97], [1.128, -6.956, 15.856], [0.138, -9.895, 15.868], [-0.017, -0.248, 15.856], [-0.776, -3.007, 15.87], [-1.682, -6.134, 15.904], [-2.804, -9.085, 15.873], [-3.645, -2.341, 15.877], [-4.773, -5.13, 15.871], [-5.622, -8.27, 15.873], [-6.823, -0.775, 15.866], [-7.456, -4.166, 15.86], [-3.722, -7.092, 15.994], [-4.671, -10.172, 16.045], [-1.66, -11.048, 15.964], [-5.643, -3.053, 15.981], [-6.603, -6.2, 16.022], [2.126, -9.159, 15.972], [-8.541, -2.087, 16.004], [0.194, -5.02, 16.01], [-0.797, -8.08, 16.023], [-1.927, -1.118, 15.994], [-2.713, -4.196, 15.996], [-6.613, -6.109, 13.749], [2.204, -9.163, 13.749], [-4.556, -10.181, 13.749], [-8.67, -2.036, 13.749], [0.147, -5.091, 13.749], [-0.735, -8.145, 13.749], [-1.91, -1.018, 13.749], [-2.792, -4.072, 13.749], [-3.674, -7.127, 13.749], [-4.85, 0.0, 13.749], [-5.731, -3.054, 13.749], [-1.764, -6.109, 13.858], [-2.645, -9.163, 13.858], [0.294, -10.181, 13.858], [-3.821, -2.036, 13.858], [-4.702, -5.091, 13.858], [-5.584, -8.145, 13.858], [-6.76, -1.018, 13.858], [-7.642, -4.072, 13.858], [1.176, -7.127, 13.858], [0.0, 0.0, 13.858], [-0.882, -3.054, 13.858], [-4.702, -5.091, 11.705], [-5.584, -8.145, 11.705], [-2.645, -9.163, 11.705], [-6.76, -1.018, 11.705], [-7.642, -4.072, 11.705], [1.176, -7.127, 11.705], [0.0, 0.0, 11.705], [-0.882, -3.054, 11.705], [-1.764, -6.109, 11.705], [0.294, -10.181, 11.705], [-3.821, -2.036, 11.705], [0.147, -5.091, 11.474], [-0.735, -8.145, 11.474], [2.204, -9.163, 11.474], [-1.91, -1.018, 11.474], [-2.792, -4.072, 11.474], [-3.674, -7.127, 11.474], [-1.616, -11.199, 11.474], [-5.731, -3.054, 11.474], [-6.613, -6.109, 11.474], [-4.556, -10.181, 11.474], [-8.67, -2.036, 11.474], [-2.792, -4.072, 9.197], [-3.674, -7.127, 9.197], [-0.735, -8.145, 9.197], [-1.616, -11.199, 9.197], [-5.731, -3.054, 9.197], [-6.613, -6.109, 9.197], [-4.556, -10.181, 9.197], [-8.67, -2.036, 9.197], [0.147, -5.091, 9.197], [2.204, -9.163, 9.197], [-1.91, -1.018, 9.197], [-7.642, -4.072, 9.44], [1.176, -7.127, 9.44], [-5.584, -8.145, 9.44], [0.0, 0.0, 9.44], [-0.882, -3.054, 9.44], [-1.764, -6.109, 9.44], [0.294, -10.181, 9.44], [-3.821, -2.036, 9.44], [-4.702, -5.091, 9.44], [-2.645, -9.163, 9.44], [-6.76, -1.018, 9.44], [-0.882, -3.054, 7.289], [-1.764, -6.109, 7.289], [1.176, -7.127, 7.289], [0.294, -10.181, 7.289], [-3.821, -2.036, 7.289], [-4.702, -5.091, 7.289], [-2.645, -9.163, 7.289], [-6.76, -1.018, 7.289], [-7.642, -4.072, 7.289], [-5.584, -8.145, 7.289], [0.0, 0.0, 7.289], [-5.731, -3.054, 7.0], [-6.613, -6.109, 7.0], [-3.674, -7.127, 7.0], [-4.556, -10.181, 7.0], [-8.67, -2.036, 7.0], [0.147, -5.091, 7.0], [2.204, -9.163, 7.0], [-1.91, -1.018, 7.0], [-2.792, -4.072, 7.0], [-0.735, -8.145, 7.0], [-4.85, 0.0, 7.0]]}, "structure_after_dft": {"cell_A": [[-9.699, 0.0, 0.0], [3.233, -11.199, 0.0], [0.0, 0.0, 29.27]], "symbols": ["W", "S", "Se", "W", "S", "Se", "W", "S", "Se", "W", "S", "Se", "W", "S", "Se", "W", "S", "Se", "W", "S", "Se", "W", "S", "Se", "W", "S", "Se", "W", "S", "Se", "W", "S", "Se", "W", "S", "Se", "Nb", "Nb", "Nb", "Nb", "Nb", "Nb", "Nb", "Nb", "Nb", "Nb", "Nb", "N", "N", "N", "N", "N", "N", "N", "N", "N", "N", "N", "Nb", "Nb", "Nb", "Nb", "Nb", "Nb", "Nb", "Nb", "Nb", "Nb", "Nb", "N", "N", "N", "N", "N", "N", "N", "N", "N", "N", "N", "Nb", "Nb", "Nb", "Nb", "Nb", "Nb", "Nb", "Nb", "Nb", "Nb", "Nb", "N", "N", "N", "N", "N", "N", "N", "N", "N", "N", "N", "Nb", "Nb", "Nb", "Nb", "Nb", "Nb", "Nb", "Nb", "Nb", "Nb", "Nb", "N", "N", "N", "N", "N", "N", "N", "N", "N", "N", "N", "Nb", "Nb", "Nb", "Nb", "Nb", "Nb", "Nb", "Nb", "Nb", "Nb", "Nb", "N", "N", "N", "N", "N", "N", "N", "N", "N", "N", "N"], "positions_A": [[-8.092, -19.054, 20.616], [-8.116, -17.177, 22.13], [-8.129, -17.19, 18.894], [-9.732, -16.223, 20.611], [-9.729, -14.381, 22.174], [-9.755, -14.312, 18.936], [-11.36, -13.441, 20.67], [-11.342, -11.58, 22.211], [-11.33, -11.589, 18.975], [-4.852, -19.05, 20.643], [-4.893, -17.176, 22.154], [-4.888, -17.197, 18.921], [-6.507, -16.246, 20.606], [-6.505, -14.396, 22.161], [-6.535, -14.361, 18.921], [-8.113, -13.424, 20.656], [-8.078, -11.57, 22.205], [-8.085, -11.549, 18.965], [-9.707, -10.651, 20.689], [-9.714, -8.762, 22.179], [-9.693, -8.834, 18.945], [-1.616, -19.03, 20.624], [-1.632, -17.165, 22.15], [-1.654, -17.127, 18.907], [-3.268, -16.242, 20.638], [-3.283, -14.39, 22.186], [-3.29, -14.383, 18.939], [-4.889, -13.452, 20.643], [-4.865, -11.586, 22.185], [-4.855, -11.59, 18.946], [-6.467, -10.628, 20.663], [-6.455, -8.752, 22.172], [-6.448, -8.763, 18.927], [-3.244, -10.645, 20.661], [-3.24, -8.761, 22.16], [-3.22, -8.809, 18.912], [1.112, -6.907, 15.888], [0.091, -9.822, 15.88], [-0.01, -0.177, 15.864], [-0.688, -3.104, 15.901], [-1.803, -6.126, 15.94], [-2.715, -8.983, 15.904], [-3.62, -2.38, 15.888], [-4.802, -5.146, 15.905], [-5.653, -8.302, 15.9], [-6.871, -0.75, 15.884], [-7.414, -4.134, 15.894], [-3.774, -7.076, 16.06], [-4.616, -10.112, 16.1], [-1.679, -11.017, 15.954], [-5.617, -3.002, 16.002], [-6.618, -6.232, 16.065], [2.142, -9.237, 15.997], [-8.528, -2.099, 16.062], [0.2, -5.053, 16.066], [-0.795, -7.977, 16.107], [-1.88, -1.188, 15.992], [-2.716, -4.208, 16.053], [-6.613, -6.109, 13.792], [2.204, -9.163, 13.792], [-4.556, -10.181, 13.792], [-8.67, -2.036, 13.792], [0.147, -5.091, 13.792], [-0.735, -8.145, 13.792], [-1.91, -1.018, 13.792], [-2.792, -4.072, 13.792], [-3.674, -7.127, 13.792], [-4.85, 0.0, 13.792], [-5.731, -3.054, 13.792], [-1.764, -6.109, 13.852], [-2.645, -9.163, 13.852], [0.294, -10.181, 13.852], [-3.821, -2.036, 13.852], [-4.702, -5.091, 13.852], [-5.584, -8.145, 13.852], [-6.76, -1.018, 13.852], [-7.642, -4.072, 13.852], [1.176, -7.127, 13.852], [0.0, 0.0, 13.852], [-0.882, -3.054, 13.852], [-4.702, -5.091, 11.695], [-5.584, -8.145, 11.695], [-2.645, -9.163, 11.695], [-6.76, -1.018, 11.695], [-7.642, -4.072, 11.695], [1.176, -7.127, 11.695], [0.0, 0.0, 11.695], [-0.882, -3.054, 11.695], [-1.764, -6.109, 11.695], [0.294, -10.181, 11.695], [-3.821, -2.036, 11.695], [0.147, -5.091, 11.54], [-0.735, -8.145, 11.54], [2.204, -9.163, 11.54], [-1.91, -1.018, 11.54], [-2.792, -4.072, 11.54], [-3.674, -7.127, 11.54], [-1.616, -11.199, 11.54], [-5.731, -3.054, 11.54], [-6.613, -6.109, 11.54], [-4.556, -10.181, 11.54], [-8.67, -2.036, 11.54], [-2.792, -4.072, 9.301], [-3.674, -7.127, 9.301], [-0.735, -8.145, 9.301], [-1.616, -11.199, 9.301], [-5.731, -3.054, 9.301], [-6.613, -6.109, 9.301], [-4.556, -10.181, 9.301], [-8.67, -2.036, 9.301], [0.147, -5.091, 9.301], [2.204, -9.163, 9.301], [-1.91, -1.018, 9.301], [-7.642, -4.072, 9.475], [1.176, -7.127, 9.475], [-5.584, -8.145, 9.475], [0.0, 0.0, 9.475], [-0.882, -3.054, 9.475], [-1.764, -6.109, 9.475], [0.294, -10.181, 9.475], [-3.821, -2.036, 9.475], [-4.702, -5.091, 9.475], [-2.645, -9.163, 9.475], [-6.76, -1.018, 9.475], [-0.882, -3.054, 7.363], [-1.764, -6.109, 7.363], [1.176, -7.127, 7.363], [0.294, -10.181, 7.363], [-3.821, -2.036, 7.363], [-4.702, -5.091, 7.363], [-2.645, -9.163, 7.363], [-6.76, -1.018, 7.363], [-7.642, -4.072, 7.363], [-5.584, -8.145, 7.363], [0.0, 0.0, 7.363], [-5.731, -3.054, 7.024], [-6.613, -6.109, 7.024], [-3.674, -7.127, 7.024], [-4.556, -10.181, 7.024], [-8.67, -2.036, 7.024], [0.147, -5.091, 7.024], [2.204, -9.163, 7.024], [-1.91, -1.018, 7.024], [-2.792, -4.072, 7.024], [-0.735, -8.145, 7.024], [-4.85, 0.0, 7.024]]}}], "notes_on_the_results": {"notes": ["in the first cell, the contact's top atoms have rearranged, by up to 0.41 Å over the learned potential's relaxation and DFT's, while the slab's underside was held flat, so the barriers and the step in the vacuum level include any change that this makes in the contact", "in the second cell, the contact's top atoms have rearranged, by up to 0.41 Å over the learned potential's relaxation and DFT's, while the slab's underside was held flat, so the barriers and the step in the vacuum level include any change that this makes in the contact", "the sheet is polar, so its ionisation energy and affinity are those of the side that faces the contact; on the free sheet's far side the vacuum level differs from that side's by +0.71 eV, in r²SCAN", "some of the sheet's atoms lie about a bond's length from the contact's, so mixed states may lie in its gap"]}, "run_times": ["starting structure from the learned potential PET-MAD, 2 runs (124 to 146 atoms): 84 to 145 s each on 16 vCPUs (AMD EPYC).", "r²SCAN+rVV10 relaxation in our DFT code, 2 runs (124 to 146 atoms): 964 to 1,361 s each on 60 vCPUs (Intel Xeon).", "r²SCAN+rVV10 single point in our DFT code, 2 runs (124 to 146 atoms): 235 to 408 s each on 60 vCPUs (Intel Xeon).", "r²SCAN+rVV10 single points on the whole and its two parts in our DFT code, 2 runs (124 to 146 atoms): 124 to 208 s each on 60 vCPUs (AMD EPYC)."]}